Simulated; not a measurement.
{"property": "migration barrier of a dopant or an impurity", "host": "ZrSiO4", "host_structure": "zircon-type", "guest": "W", "defect": "interstitial W", "charge": 2, "unpaired_electrons": 2, "choice_of_charge": "A rough first look in r²SCAN tried the charges +6, +5, +4, +3 and +2. This one was taken as the lowest of those over part of the gap. It needn't be the stable one at a given Fermi level.", "definition": "The highest point of the lowest path that was found on which the guest can travel without end in at least one direction, counted from the defect's lowest form (a form is a relaxed local minimum), at a fixed charge and spin. As for diffusion in equilibrium, the path needn't pass through that form, though a guest that starts there has to get out of it first. The guest may take a host atom's site while that atom stays beside it (within 3.3 Å for the lowest form, unless the path has a lower one, and about 4.7 Å on the way, or 0.3 Å more in the larger cell). It leaves out the energy to form the defect, and any trapping at others.", "method": "Plane-wave PAW DFT in our DFT code, on the host's r²SCAN lattice, with the supercell fixed and all atoms free. Forms were relaxed from many starts and joined by climbing-image elastic bands, in r²SCAN at 420 eV, in 96 sites with one mean-value k-point. The search then went on from its low forms and hops in 324 sites with the Γ point. In all it took 145 relaxations and 93 bands in r²SCAN. r²SCAN's barrier is from single points on the deciding structures, at 520 eV with one mean-value k-point. HSE06's adds to each of those the change from r²SCAN to HSE06 in the 96-site cell, where both relaxed the forms and the bands. HSE06 had no search of its own. The number of unpaired electrons was held, and a path on which it changes could be lower. A charged cell has a uniform background, and no correction, which would nearly cancel in a barrier. There is no zero-point, thermal, spin–orbit or added dispersion term.", "known_errors": "Against measured barriers of interstitials, r²SCAN missed 13 in covalent semiconductors, mostly silicon, by 0.11 eV on average (at worst 0.75 too low); 5 of H, Li and He in TiO₂, SnO₂ and In₂O₃ by 0.42 eV on average (at worst 1.15 too low); and 10 loosely measured ones, most in nitrides, by 0.43 eV on average (at worst 1.15 too low). HSE06 did about as well. None was of a halogen or in HfO₂, ZrO₂ or Al₂O₃, and a measured barrier can include trapping or be along a harder direction. The search can miss a lower form or path. A second one, with other random starts and twice the effort, moved 3 of 97 barriers by over 0.1 eV. VASP, on the same structures, came within 0.02 eV of 18 r²SCAN barriers of closed-shell defects in hosts with a gap, on average, and 0.11 at worst.", "doubts": ["Some of these results are doubtful; see the notes after them."], "migration_barrier_eV": {"r2SCAN": 1.16, "HSE06": 1.17}, "r2SCAN_barrier_is_for_travel": "along [0 0 1]", "directions": {"about": "These are r²SCAN's as relaxed, and those by extent count from form A. Directions and planes are in the conventional cell, and stand for their equivalents, which together may span more dimensions than one path does. All but the lowest had a lighter search, and so are upper bounds.", "r2SCAN_barriers_by_extent_of_travel_eV": {"along [0 0 1]": 1.16, "in all three dimensions": 3.51}}, "path": {"about": "Structures and energies here are r²SCAN's as relaxed, before the final single points, and energies count from form A. A letter stands for all of a form's copies by symmetry, and a hop may be taken either way. Up to five of the lowest forms are listed, with those on the path. Other atoms than those named may lie well off their sites.", "forms": {"A": {"r2SCAN_energy_eV": 0.0, "is": "W between the sites. Nearest to the guest are 6 O at 2.08 to 2.13 Å."}, "B": {"r2SCAN_energy_eV": 1.04, "is": "W between the sites. Nearest to the guest are 6 O at 2.03 to 2.25 Å."}, "C": {"r2SCAN_energy_eV": 1.23, "is": "W between the sites. Nearest to the guest are 6 O at 2.01 to 2.15 Å."}, "D": {"r2SCAN_energy_eV": 1.47, "is": "W between the sites. Nearest to the guest are 6 O at 2.04 to 2.23 Å."}, "E": {"r2SCAN_energy_eV": 3.09, "is": "W between the sites. Nearest to the guest are 6 O at 1.98 to 2.20 Å and 1 Si at 2.36 Å."}}, "hops": [{"hop": 1, "between": ["A", "B"], "largest_moves": "W by 0.8 Å", "r2SCAN_energies_along_it_eV": [0.0, 0.19, 0.77, 1.16, 1.04], "is_the_highest": true, "its_moments_or_occupations_change_on_the_way": true}], "a_sequence_of_hops_that_repeats": [1, 1], "at_the_highest_saddle": "Nearest to the guest are 5 O at 1.99 to 2.21 Å."}, "other_spins_with_energies_over_this_lowest_form": [{"unpaired_electrons": 0, "is_a_closed_shell": true, "lowest_form_eV": {"r2SCAN": 0.4, "HSE06": 0.4}, "top_of_its_path_eV": {"r2SCAN": 0.99, "HSE06": 1.05}}], "r2SCAN_as_relaxed_by_sites_in_the_supercell_eV": {"96": 1.24, "324": 1.16, "96, for the larger cell's form and saddle": 1.24}, "structures": {"about": "The cells are the host's r²SCAN ones. The atoms are those within 4.5 Å of the guest, in Å from it, as r²SCAN relaxed them. The saddle needn't lie beside the lowest form.", "space_group": "I4_1/amd (141)", "conventional_cell_ang": [[6.624, 0.0, 0.0], [0.0, 6.624, 0.0], [0.0, 0.0, 5.988]], "supercell_ang": [[-9.935, 9.935, 8.982], [9.935, -9.935, 8.982], [9.935, 9.935, -8.982]], "lowest_form": ["W 0.00 0.00 0.00", "O 2.03 -0.36 0.25", "O -2.03 -0.36 -0.25", "O 0.43 1.71 -1.19", "O -0.44 1.71 1.19", "O 0.42 -1.45 -1.51", "O -0.42 -1.45 1.51", "Si 1.87 -1.69 -0.74", "Si -1.87 -1.69 0.74", "Zr 1.81 1.87 0.80", "Zr -1.81 1.87 -0.80", "O 1.68 0.52 2.64", "O -1.68 0.52 -2.64", "Zr 1.76 -1.61 2.29", "Zr -1.76 -1.61 -2.29", "Si 1.70 1.75 -2.26", "Si -1.70 1.75 2.26", "O 1.79 -2.82 0.38", "O -1.79 -2.82 -0.38", "O 2.90 1.81 -1.18", "O -2.90 1.81 1.18", "O -1.69 0.49 3.29", "O 1.69 0.49 -3.29", "O 2.91 -1.69 -1.93", "O -2.91 -1.69 1.93", "O 1.65 3.89 0.33", "O -1.65 3.89 -0.33", "O 1.69 2.97 2.70", "O -1.70 2.97 -2.70", "O 3.83 1.77 1.18", "O -3.83 1.77 -1.18", "O 0.42 -1.56 4.10", "O -0.43 -1.56 -4.10", "Si 1.66 1.73 3.75", "Si -1.66 1.73 -3.75", "Zr -1.72 -1.57 3.82", "Zr 1.71 -1.57 -3.82"], "highest_saddle": ["W 0.00 0.00 0.00", "O -0.63 1.87 -0.31", "O 1.83 -0.68 0.62", "O -1.69 -0.54 1.12", "O -0.43 -1.91 -0.76", "O 1.49 0.37 -1.59", "O 0.43 1.49 1.98", "Zr 1.90 1.79 0.21", "Si -1.80 -1.92 0.19", "Si -1.89 1.66 -1.37", "Zr 1.76 -1.90 -1.35", "O -1.75 0.35 -2.34", "Zr -1.80 1.68 1.72", "Si 1.69 -1.91 1.72", "O 0.40 -1.80 2.70", "O -3.01 1.59 -0.22", "Si 1.59 1.56 -2.77", "O 1.68 -3.08 0.61", "O -2.92 -1.84 -0.94", "O 0.41 -1.74 -3.18", "O 1.70 2.81 -1.73", "O -1.78 -3.02 1.33", "Zr -1.72 -1.78 -2.86", "Si 1.61 1.53 3.15", "O 2.89 1.61 2.13", "O -1.68 0.34 3.55", "Zr -1.69 -1.80 3.24", "O 1.62 3.76 0.61", "O 3.85 1.51 -0.23", "O 0.36 1.57 -3.82", "O -1.85 2.82 -2.46", "O 3.78 -1.80 -0.91", "O -1.73 3.70 1.29", "O 2.87 -1.85 2.80"]}, "notes_on_the_results": {"doubts": ["If the spin changes on the way, to 0 unpaired electrons, the barrier in r²SCAN could be as low as 0.99 eV. The crossing between the spins wasn't calculated.", "If the spin changes on the way, to 0 unpaired electrons, the barrier in HSE06 could be as low as 1.05 eV. The crossing between the spins wasn't calculated."]}, "warnings_in_any_run_including_those_set_aside": {"cutoff_below_recommended": "The cutoff of 420 eV is below the recommended 500 eV.", "changed_orbitals": "An atom's p, d or f electrons moved to other orbitals or atoms between two SCF runs.", "changed_spin": "The magnetic moment of an atom or the cell changed by 0.3 Bohr magnetons between two SCF runs.", "neb_electronic_states": "The barrier may be based on energies from two different electronic states.", "neb_end_point": "The first end point is at least 0.639 eV higher than another geometry on the same side of the energy maximum, so the barrier from this end point is underestimated.", "lost_moment": "An atom or the cell lost its initial magnetic moment."}, "run_times": ["a first look at one charge, with several r²SCAN relaxations side by side, in our DFT code (97 atoms): 583 s on 16 vCPUs (AMD EPYC).", "a stretch of the search, which is many r²SCAN relaxations and elastic bands, in our DFT code, 5 runs (97 to 325 atoms): 2,477 to 6,201 s each on 16 vCPUs (AMD EPYC).", "r²SCAN single point, in our DFT code, 6 runs (97 atoms): 12 to 20 s each on 16 vCPUs (AMD EPYC).", "a stretch of the search, which is many r²SCAN relaxations and elastic bands, in our DFT code (325 atoms): 3,489 s on 32 vCPUs (AMD EPYC).", "r²SCAN single point, at the higher cutoff and on the finer mesh, in our DFT code, 4 runs (325 atoms): 96 to 257 s each on 16 vCPUs (AMD EPYC).", "relaxations in r²SCAN and then in HSE06, in our DFT code, 2 runs (97 atoms): 84 to 201 s each on 16 vCPUs (AMD EPYC).", "elastic bands in r²SCAN and then in HSE06, with their ends' relaxations, in our DFT code, 2 runs (97 atoms): 639 to 744 s each on 16 vCPUs (AMD EPYC).", "HSE06 single point, in our DFT code, 2 runs (97 atoms): 64 to 144 s each on 16 vCPUs (AMD EPYC).", "r²SCAN single points that test a closed shell against spin-polarised states, in our DFT code (325 atoms): 441 s on 16 vCPUs (AMD EPYC).", "r²SCAN and HSE06 single points that test a closed shell against spin-polarised states, in our DFT code, 2 runs (97 atoms): 480 to 547 s each on 16 vCPUs (AMD EPYC)."]}